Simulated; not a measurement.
{"formula": "Cs4Mn3InCl12", "space_group": "Im-3m", "property": "band gap", "method": {"name": "HSE06, without phonons or spin–orbit coupling", "program": "dft", "known_error": "We have no test on such magnets, and in our tests on 44 magnetic insulators of 3d metals HSE06 missed the measured gap by 0.7 eV on average."}, "notes": ["HSE06 can hold up moments and open a false gap in a compound that is really a metal, as many with one d electron or a mixed valence are.", "HSE06 with spin–orbit coupling isn't set up here for magnets.", "Spin–orbit coupling, which is left out, may change this gap.", "The remaining notes are on the crystal's structure and ground state.", "r²SCAN+U+rVV10 can choose the wrong magnetic order, or give one to a crystal that really has none."], "values": {"band_gap_eV": 0.94, "gap_type": null, "least_direct_gap_eV": null, "band_gap_with_spin_orbit_eV": null, "sizes_of_the_largest_moments_within_atomic_spheres_μB": {"Mn": 4.42, "In": 0.29}}, "structure": {"cell": {"a": 10.322}, "sites": [["Cs", "8c", 0.25, 0.25, 0.25], ["Mn", "6b", 0, 0.5, 0.5], ["In", "2a", 0, 0, 0], ["Cl", "12d", 0.25, 0, 0.5], ["Cl", "12e", 0.2607, 0, 0]], "relaxed_in": "r²SCAN+U+rVV10 (U = 1.7 eV on Mn)", "starting_structure": "a calculated one from the Alexandria database"}, "ground_state": {"method": "r²SCAN+U+rVV10", "program": "dft", "energy_above_hull_meV_per_atom": 38, "band_gap_eV": 0.45, "magnetic_order": "antiferromagnetic"}, "notes_on_the_results": {"notes": ["Whether the gap is direct is left open, since the calculated cell, of 40 atoms, is nearly 8 copies of a smaller one, whose bands it folds together."]}, "run_times": {"this_property": ["HSE06 single point, 2 runs (40 atoms, 2×2×2 k-mesh, spin-polarised): 23 to 55 s each on 32 vCPUs.", "PBEsol+U single point, 2 runs (40 atoms, 4 k-points, spin-polarised): 8 to 22 s each on 4 vCPUs.", "PBEsol+U search for the lowest filling of the orbitals (40 atoms, 4 k-points, spin-polarised, light settings): 43 s on 4 vCPUs (Intel Xeon).", "Together these used 46 vCPU-minutes."]}}